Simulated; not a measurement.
{"material": "amorphous Ti₆₀Si₂₀La₁₄Hf₆ oxide", "nominal_atomic_percent": {"Hf": 2.05, "La": 4.78, "O": 65.87, "Si": 6.83, "Ti": 20.48}, "how_its_cells_were_made": "The learned potential PET-MAD-S 1.6 cooled 6 melts of about 99 atoms (starting temperature 2900 to 3600 K) at 64 to 79 K/ps, with its pressure corrected to DFT's, to 45% of their starting temperature, and then to 300 K in a few ps. VASP, in r²SCAN+rVV10 without spin, then relaxed each glass's atoms and volume at 0 K. Springs kept the hot anions from pairing. So fast a quench leaves more disorder than a real glass has, and the composition may really crystallise or unmix.", "cell": "Number 6 of 6. One cell's values scatter about the glass's.", "atoms_in_the_cell": {"Hf": 2, "La": 4, "O": 66, "Si": 7, "Ti": 21}, "structure": {"method": "A learned potential's quench, last relaxed in r²SCAN+rVV10 by our DFT code.", "cubic_cell_side_angstrom": 10.603, "positions_angstrom": {"Hf": [[10.14, 2.29, 4.52], [6.85, 7.04, 4.91]], "La": [[6.3, 0.81, 10.57], [3.72, 1.15, 3.67], [1.22, 10.41, 10.31], [4.79, 9.69, 6.77]], "O": [[8.42, 2.07, 8.21], [4.98, 8.24, 8.64], [0.05, 0.56, 5.55], [2.59, 5.49, 4.39], [9.77, 9.6, 3.0], [2.51, 7.76, 6.25], [1.74, 10.41, 2.23], [4.39, 6.03, 6.6], [7.98, 8.71, 4.7], [4.41, 5.98, 2.31], [8.7, 10.06, 8.81], [7.93, 7.42, 8.74], [7.35, 10.09, 1.86], [3.64, 4.01, 7.64], [6.51, 8.02, 6.69], [4.58, 1.25, 1.44], [6.15, 2.92, 6.5], [7.73, 2.73, 0.63], [4.88, 5.78, 9.07], [6.95, 7.35, 2.87], [0.52, 8.7, 4.73], [0.04, 4.44, 4.25], [0.24, 6.25, 6.57], [10.26, 6.65, 2.49], [2.68, 10.19, 5.35], [6.36, 0.35, 8.22], [0.24, 3.11, 6.37], [6.36, 6.43, 0.4], [2.29, 2.12, 10.52], [5.62, 9.12, 0.39], [0.79, 8.38, 0.94], [5.47, 5.29, 4.48], [7.09, 4.36, 9.23], [4.63, 2.38, 9.6], [3.61, 3.38, 2.57], [5.61, 0.57, 5.12], [1.39, 3.66, 8.71], [8.65, 8.07, 0.58], [0.47, 1.17, 8.32], [8.5, 1.02, 3.78], [7.31, 4.74, 2.56], [2.35, 6.41, 8.41], [1.48, 9.47, 7.74], [3.61, 7.46, 0.21], [9.54, 3.17, 2.52], [3.4, 9.97, 9.84], [0.54, 5.78, 10.27], [1.24, 4.33, 1.87], [8.94, 5.32, 0.88], [8.12, 0.31, 6.24], [5.45, 4.05, 0.94], [6.08, 2.61, 3.63], [3.13, 4.56, 10.6], [9.49, 0.89, 1.24], [3.72, 3.15, 5.1], [10.26, 2.99, 10.45], [2.59, 8.15, 3.55], [8.45, 3.13, 5.42], [1.48, 2.27, 3.88], [6.93, 5.5, 6.8], [3.03, 1.22, 7.43], [10.48, 7.99, 9.11], [8.63, 5.83, 4.66], [9.56, 8.6, 6.85], [9.28, 4.47, 7.71], [4.98, 7.94, 4.66]], "Si": [[3.68, 5.62, 7.98], [4.34, 8.7, 10.07], [9.1, 8.51, 8.41], [9.28, 2.53, 1.04], [8.71, 0.06, 2.45], [2.1, 8.69, 5.03], [7.92, 0.55, 7.82]], "Ti": [[4.44, 5.86, 0.4], [7.27, 4.72, 0.45], [7.51, 3.85, 7.58], [1.38, 0.4, 6.88], [9.37, 9.56, 5.26], [7.01, 8.13, 1.32], [1.22, 4.22, 0.04], [0.93, 8.94, 2.66], [9.82, 4.95, 5.9], [6.97, 1.78, 5.01], [10.42, 2.93, 8.15], [3.05, 2.52, 8.68], [1.15, 7.47, 7.58], [6.34, 6.87, 8.06], [4.8, 4.14, 5.97], [9.28, 5.17, 2.93], [3.86, 2.75, 0.74], [10.13, 6.98, 0.63], [3.89, 6.66, 3.92], [5.62, 4.24, 2.88], [2.01, 4.0, 3.47]]}}, "density": {"method": "The volume that VASP's r²SCAN+rVV10 gave after the learned potential's quench.", "known_error": "It was 4% from the measured density (root mean square) in 45 oxide glasses and dense films.", "g_per_cm3": 4.42}, "thermal_conductivity": {"method": "Calculated by the harmonic theory of Allen and Feldman, in r²SCAN+rVV10 without spin, by our plane-wave PAW DFT code. That relaxed the cell's atoms again at its volume, to 0.003 eV/Å, and found its force constants by perturbation theory, at 500 eV and Γ. They were interpolated to 4×4×4 wavevectors, with the long-ranged forces of the Born charges. A mode's diffusivity sums its couplings to the others by the heat flux, and we gave that sum's delta function a Gaussian's standard deviation of 1.2 meV, which is four spacings of the lower half of the modes. The modes have Bose–Einstein statistics, and the structure is frozen at every temperature. Anharmonicity, the long free paths of sound waves, any electrons' heat and a film's interfaces are left out.", "known_error": "It usually reads low, and it failed its check on films. For about 55 bulk oxide glasses at room temperature, it gave a median 0.8 of the measured value, and 0.65 to 1.1 for eight in ten. About a quarter of those were measured as diffusivities, which we multiplied by our own heat capacities. For 19 oxide and nitride films the median was 0.8 too, but that range was 0.5 to 1.6, and it predicted the changes between one laboratory's films no better than assuming none. In–Zn and In–Ga–Zn oxides read 0.45 to 0.75, and no oxide of Hf or Zr could be checked. Other temperatures are nearly unchecked, and the cold values can be much lower still, as Si₃N₄'s was at 100 K.", "at_300_k_w_per_m_k": 0.944, "along_x_y_and_z_at_300_k_w_per_m_k": [0.89, 0.939, 1.0], "by_temperature_w_per_m_k": {"100 K": 0.427, "150 K": 0.619, "200 K": 0.762, "250 K": 0.866, "300 K": 0.944, "400 K": 1.04, "500 K": 1.1, "600 K": 1.14}}, "dielectric_response": {"method": "Perturbation theory in r²SCAN+rVV10 by our DFT code, on a shifted 2×2×2 mesh, with the ions' part from the harmonic modes at Γ. One soft mode can dominate that part in a cell.", "known_error": "These weren't themselves checked against measurements. In 356 oxide cells both constants were a median 2% above those of a method in VASP, whose static constant erred by about 25% against measured oxides. That one was 1.6 to 1.8 times too high for five of nine films with much La or Zr, and only 0.4 to 0.6 of the four highest measured constants, those of Nb₂O₅, SrTa₂O₆, LaLuO₃ and a bismuth borate.", "electronic_dielectric_constant": 4.56, "static_dielectric_constant": 21.8, "mean_born_charges_e": {"Hf": 5.49, "La": 4.53, "O": -2.4, "Si": 3.61, "Ti": 4.94}}, "run_times": ["r²SCAN+rVV10 relaxation, perturbation theory with a field and Allen–Feldman sums in our DFT code (100 atoms): 580 s on 16 vCPUs (AMD EPYC)."]}